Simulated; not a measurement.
{"formula": "KNbO(P2O7)", "space_group": "P2_1/c", "property": "refractive index and optical absorption", "method": {"name": "r²SCAN by independent particles, moved to HSE06's gap, without excitons, local fields, phonons or spin–orbit coupling", "program": "dft", "known_error": "In our tests on 54 crystals with direct gaps over 1.2 eV, it missed the refractive index measured below the gap by 3% on average, while Abbe numbers were about a quarter too high, and absorption near the edge was often only half the measured."}, "notes": ["The onsets share the error of HSE06's gap. In our tests on 35 oxides of early transition metals to which it gave over 4 eV, HSE06's gap was always wider than the measured one, mostly an edge of absorption, by 1.0 eV on average.", "The remaining notes are on the crystal's structure and ground state.", "A real form can lie above another if it is made at high pressure or temperature. DFT can also misrank two forms, as r²SCAN puts rutile above anatase, and hcp Co above bcc.", "In a wide-gap oxide of Ti, V, Nb, Ta, Mo or W, the gap in r²SCAN is typically 0 to 15% below the measured edge of absorption, by our tests."], "caution": "The crystal's structure or ground state is in some doubt; see the notes after the results.", "values": {"refractive_index_at_long_wavelengths": 1.66, "electronic_permittivity": 2.77, "refractive_index_at_589_nm": 1.69, "refractive_index_at_589_nm_by_polarisation": {"along b": 1.66, "at 12° from a": 1.68, "at 11° from c": 1.72}, "birefringence_at_long_wavelengths": 0.052, "birefringence_at_589_nm": 0.053, "abbe_number": 41, "onset_of_direct_absorption_at_1_per_μm_eV": 5.19, "onset_above_band_gap_eV": 0.0, "onset_of_direct_absorption_at_10_per_μm_eV": 5.23, "direct_absorption_at_589_nm_per_μm": 0, "efficiency_of_an_ideal_solar_cell_0.5_μm_thick_by_direct_absorption_percent": 0.0}, "structure": {"cell": {"a": 5.174, "b": 11.831, "c": 12.78, "beta": 113.04}, "sites": [["K", "4e", 0.1742, 0.1351, 0.4447], ["Nb", "4e", 0.4124, 0.1229, 0.1701], ["P", "4e", 0.1086, 0.6898, 0.8506], ["P", "4e", 0.1131, 0.0626, 0.8637], ["O", "4e", 0.0611, 0.1724, 0.7848], ["O", "4e", 0.0636, 0.2186, 0.1203], ["O", "4e", 0.1344, 0.5835, 0.9145], ["O", "4e", 0.177, 0.517, 0.6543], ["O", "4e", 0.2622, 0.5239, 0.3179], ["O", "4e", 0.2805, 0.1046, 0.9806], ["O", "4e", 0.3903, 0.7411, 0.8622], ["O", "4e", 0.4833, 0.6443, 0.186]], "relaxed_in": "r²SCAN", "starting_structure": "a measured one from the Crystallography Open Database"}, "ground_state": {"method": "r²SCAN", "program": "dft", "energy_above_hull_meV_per_atom": 8, "magnetic_order": "none"}, "notes_on_the_results": {"notes": ["Every transition is moved up by 1.22 eV, which makes the least direct gap 5.19 eV, as in HSE06. That is also its band gap.", "The transition across r²SCAN's least direct gap, at Γ, is weak: its Kane energy 2|p|²/m is 0.40 eV, as a mean over polarisations. Several states lie at each end, and the Kane energy is summed over those at one end. The first transition at that point whose mean Kane energy is 1 eV or more lies 0.66 eV higher. But absorption is strong just above that gap, so the transition across the least direct gap doesn't describe the edge.", "Some polarisation reaches 1 per μm at 5.19 eV, and at 5.44 eV all of them do, a spread of 0.25 eV. The first polarisation lies along a and the last nearly perpendicular to the ab plane, 89° apart.", "Up to 12 eV, the mean ε₂, smoothed by 0.1 eV, has 5 peaks, of which the lowest in energy and the most prominent are 1.4 at 5.8 eV, 2.9 at 7.1 eV, 2.0 at 8.0 eV and 1.6 at 8.6 eV.", "The remaining notes are on the crystal's structure and ground state.", "The crystal lies 8 meV per atom above another structure of this formula, one from OQMD in space group C2/m."]}, "run_times": {"this_property": ["HSE06 single point with band energies (48 atoms, 8 k-points, bands at 5 k-points): 41 s on 32 vCPUs (AMD EPYC).", "r²SCAN single point with independent-particle optics (48 atoms, 24 k-points, 12-point k-mesh for the optics, 330 bands, k·p interpolation between the k-points): 60 s on 16 vCPUs (AMD EPYC).", "r²SCAN single point with independent-particle optics (48 atoms, 24 k-points, 1 k-point for the optics, 105 empty bands): 33 s on 16 vCPUs (AMD EPYC).", "Together these used 47 vCPU-minutes."]}}